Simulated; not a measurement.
{"formula": "FeIrBr6", "space_group": "P-31c", "property": "Bader charges", "method": {"name": "r²SCAN+U+rVV10 (U = 2.5 eV on Fe), with Bader's analysis of the density", "program": "our DFT code", "known_error": "In our tests on over 100 crystals, our DFT code's and VASP's mean charges of an element differed by 0.01 e in the median, and by about 0.3 e at most, in perchlorates, where our DFT code's match a calculation with all the electrons."}, "notes": ["A Bader charge is not an oxidation state: in a salt it's usually smaller, and in an alloy it also counts how the atoms share the space.", "Our own script averages the atoms' charges, and gives any maximum of the density on a bond between two like atoms of a non-metal or metalloid to those atoms.", "The values leave out spin–orbit coupling.", "The remaining notes are on the crystal's structure and ground state.", "In our tests on five chlorides and bromides, the gap in r²SCAN with a U was up to 1.5 eV too narrow.", "With spin–orbit coupling a gap in r²SCAN+U+rVV10 is usually too narrow, so it needn't be nearer the real one than the gap without.", "r²SCAN+U+rVV10 can choose the wrong magnetic order, or give one to a crystal that really has none."], "values": {"mean_charges_e": {"Fe": 1.45, "Ir": 0.7, "Br": -0.36}, "mean_basin_volumes_Å3": {"Fe": 10.4, "Ir": 16.2, "Br": 31.0}}, "structure": {"cell": {"a": 6.374, "c": 12.084}, "sites": [["Fe", "2a", 0, 0, 0.25], ["Ir", "2c", "1/3", "2/3", 0.25], ["Br", "12i", 0.0205, 0.3412, 0.1313]], "relaxed_in": "r²SCAN+U+rVV10 (U = 2.5 eV on Fe)", "starting_structure": "a calculated one, made by putting other elements into a structure from the Materials Project or the Crystallography Open Database and relaxing it with the learned potential PET-OMat"}, "ground_state": {"method": "r²SCAN+U+rVV10", "program": "our DFT code", "energy_above_hull_meV_per_atom": 0, "magnetic_order": "antiferromagnetic"}, "run_times": {"this_property": ["Our DFT code, r²SCAN+U+rVV10 single point with Bader charges (16 atoms, 108 k-points, spin-polarised): 46 s on 16 vCPUs (Intel Xeon)."]}}